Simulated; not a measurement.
{"formula": "Ti2Ag", "space_group": "I4/mmm", "property": "electron–phonon coupling and superconductivity", "method": {"name": "Harmonic phonons and their coupling to the electrons by linear response in r²SCAN, without spin–orbit coupling, and then the isotropic Eliashberg equations, with an assumed μ* of 0.13, the conventional value (arXiv:cond-mat/9604124), which we take at the phonons' root mean square energy", "program": "dft", "known_error": "In our tests on 39 superconductors it gave 0.3 to 5.5 times the measured transition temperature, and typically 1.3 times, on 20 its λ was typically 1.5 times the value inferred from experiment, and a few metals that hardly superconduct, or don't, got transitions of up to 12 K."}, "notes": ["The mesh of phonons stands for a supercell 12 Å wide. The electrons' smearing of 0.4 eV, with which the phonons were calculated, can hide a weak charge-density wave. For the sums over the Fermi surface, the phonons and their coupling were interpolated onto a much denser mesh.", "A transition temperature of zero means that none was found down to 0.1 K."], "caution": "Some of these results are doubtful; see the notes after them.", "values": {"electron_phonon_coupling_lambda": 0.3, "lambda_by_the_element_that_moves": {"Ti": 0.18, "Ag": 0.12}, "three_lowest_branches_share_of_lambda_percent": 43, "most_strongly_coupled_share_of_the_zone_that_gives_half_of_lambda_percent": 37, "superconducting_temperature_K": 0.0, "superconducting_temperature_at_other_mu_star_K": {"0.10": 0, "0.16": 0}, "superconducting_temperature_anisotropic_K": 0.0, "sommerfeld_coefficient_with_phonon_enhancement_mJ_per_K2_per_mol_of_formula_units": 4.8, "states_of_both_spins_at_fermi_level_per_eV_per_atom": 0.52, "plasma_energy_eV": 4.0, "root_mean_square_fermi_speed_1e6_m_per_s": 0.45, "coupling_weighted_logarithmic_mean_phonon_energy_meV": 16, "coupling_weighted_root_mean_square_phonon_energy_meV": 21, "lambda_times_mean_square_phonon_energy_meV2": 130, "phonon_energy_below_which_half_of_lambda_lies_meV": 18, "highest_phonon_energy_meV": 37}, "structure": {"cell": {"a": 2.936, "c": 11.887}, "sites": [["Ti", "4e", 0, 0, 0.3284], ["Ag", "2a", 0, 0, 0]], "relaxed_in": "r²SCAN", "starting_structure": "a calculated one from the Materials Project"}, "ground_state": {"method": "r²SCAN", "program": "dft", "energy_above_hull_meV_per_atom": 0, "magnetic_order": "none"}, "notes_on_the_results": {"notes": ["With an eighth of the points on the mesh for the Fermi surface, λ comes out within 1%. The full mesh's density of states is within 3% of the converged one. The phonons' own mesh wasn't refined. The phonons were calculated directly at none of the wavevectors that would double the primitive cell, so an instability there could be missed."]}, "run_times": {"this_property": ["r²SCAN single point (3 atoms, 243 k-points): 5 s on 4 vCPUs (AMD EPYC).", "r²SCAN relaxation (3 atoms, 800 k-points, 5 steps): 11 s on 4 vCPUs (Intel Xeon).", "r²SCAN relaxation (3 atoms, 4,096 k-points, 7 steps): 11 s on 16 vCPUs (AMD EPYC).", "r²SCAN DFPT electron–phonon coupling with its ground state, Boltzmann resistivity and Eliashberg equations (3 atoms, 675 k-points, 25-point q-mesh, 12,800-point fine k- and q-mesh): 11 min on 16 vCPUs (AMD EPYC).", "Together these used 3.0 vCPU-hours."]}}